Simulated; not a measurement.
{"formula": "Ti3Pt", "space_group": "Pm-3n", "property": "a calculation that gave no result", "of": {"calculation": "a slab", "settings": {"faces": 3, "most_electrons": 2100, "hybrid_electrons": 1200, "states": true, "thickness": 12, "hybrid": false}, "face": "(1 0 0)", "cut": "2 of 3"}, "method": {"name": "a slab, for the crystal as relaxed in r²SCAN", "program": "dft"}, "caution": "The crystal's structure or ground state is in some doubt; see the notes after the results.", "structure": {"cell": {"a": 5.034}, "sites": [["Ti", "6c", 0.25, 0, 0.5], ["Pt", "2a", 0, 0, 0]], "relaxed_in": "r²SCAN", "starting_structure": "a measured one from the Crystallography Open Database"}, "ground_state": {"method": "r²SCAN", "program": "dft", "energy_above_hull_meV_per_atom": 0, "magnetic_order": "ferrimagnetic", "kind_of_order_is_decided_in_this_method": false}, "notes_on_the_results": {"notes": ["The slab of (1 0 0) gave no values. A run needed more time or memory than it was given.", "The remaining notes are on the crystal's structure and ground state.", "The magnetic order is undecided, since the lowest states are too close to rank with confidence. DFT often gives a metal weak moments that the real one lacks, so this one's may not be real."]}, "run_times": {"this_calculation": ["The learned potential PET-OMat, first guess at the structure, which DFT may not use (8 atoms): 7 s on 4 vCPUs (Intel Xeon).", "The learned potential PET-OMat, screening and relaxations of candidate slabs, 3 runs (at most 96 atoms): from 36 s (1 face) to 99 s (8 faces) on 16 vCPUs, summing to 3.0 min.", "r²SCAN relaxation in a fixed cell, 3 runs (spin-polarised, cell with vacuum): from 17 min (24 atoms, 64 k-points, 6 steps) to 1.8 h (48 atoms, 36 k-points, 10 steps) on 16 vCPUs, summing to 3.3 h.", "r²SCAN relaxation in a fixed cell (24 atoms, 48 k-points, spin-polarised, cell with vacuum, 5 steps): 24 min on 32 vCPUs (AMD EPYC).", "r²SCAN single point, with its SCF unconverged, 4 runs (spin-polarised, cell with vacuum): from 8.7 min (24 atoms, 121 k-points) to 38 min (48 atoms, 64 k-points) on 16 vCPUs (AMD EPYC), summing to 85 min.", "r²SCAN single point, 4 runs (spin-polarised, cell with vacuum): from 11 min (24 atoms, 88 k-points) to 2.0 h (48 atoms, 64 k-points) on 32 vCPUs, summing to 4.1 h.", "r²SCAN single point, 4 runs (spin-polarised): from 56 s (16 atoms, 832 k-points) to 2.0 min (8 atoms, 1,672 k-points) on 16 vCPUs, summing to 5.6 min.", "r²SCAN relaxation in a fixed cell, with its SCF unconverged, 6 runs (spin-polarised, cell with vacuum): from 15 min (24 atoms, 48 k-points) to 84 min (48 atoms, 32 k-points) on 16 vCPUs, summing to 5.2 h.", "r²SCAN relaxation in a fixed cell, out of memory, 2 runs (spin-polarised, cell with vacuum): 6 s (64 atoms, 18 k-points) and 9 s (48 atoms, 32 k-points) on 32 vCPUs (Intel Xeon).", "r²SCAN relaxation in a fixed cell, unfinished (48 atoms, 24 k-points, spin-polarised, cell with vacuum): 5.0 h on 32 vCPUs (AMD EPYC).", "Together these used 467 vCPU-hours."]}}